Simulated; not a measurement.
{"formula": "IrP3O9", "space_group": "P-1", "property": "shifts of the vibrations at Γ with pressure", "method": {"name": "harmonic modes at Γ, from force constants by perturbation theory in r²SCAN, in cells with 2% less and more volume, with the shape and atoms relaxed", "program": "The DFT code, with our own scripts for the modes and their slopes", "known_error": "In our tests on 14 insulators without moments, half of 62 measured slopes, all under 10 cm⁻¹ per GPa, were met within 0.4, and nine in ten within 1.1."}, "notes": ["A Grüneisen parameter is −d ln ν/d ln V, and a slope is that times the frequency over the bulk modulus, both at zero pressure and 0 K.", "In our tests, two codes' Grüneisen parameters differed by up to 0.15 for lines above 170 cm⁻¹, and mostly by up to 0.4 for those from 90 to 150, and none under 90 was compared. For a line near 90 cm⁻¹ that pressure softens fast, they were −5.9 and −4.4.", "Polar modes are taken at their transverse frequencies.", "The cell's angles change too, so the axes' changes needn't add up to the volume's.", "The values leave out spin–orbit coupling.", "The remaining notes are on the crystal's structure and ground state.", "In our tests on compounds of Rh, Ir, Pd, Pt or Au with oxygen or a halogen, the gap in r²SCAN was typically 30 to 50% narrower than HSE06's, which may itself be too wide.", "With spin–orbit coupling a gap in r²SCAN is usually too narrow, so it needn't be nearer the real one than the gap without."], "structure": {"cell": {"a": 5.012, "b": 7.053, "c": 10.382, "alpha": 98.48, "beta": 92.13, "gamma": 92.15}, "sites": [["Ir", "1a", 0, 0, 0], ["Ir", "1g", 0, 0.5, 0.5], ["P", "2i", 0.2363, 0.3076, 0.2303], ["P", "2i", 0.4767, 0.0478, 0.8202], ["P", "2i", 0.4997, 0.3349, 0.6411], ["O", "2i", 0.0858, 0.2925, 0.3505], ["O", "2i", 0.0904, 0.2688, 0.1003], ["O", "2i", 0.1873, 0.0789, 0.8429], ["O", "2i", 0.2042, 0.3538, 0.6254], ["O", "2i", 0.3297, 0.8779, 0.0689], ["O", "2i", 0.3385, 0.6613, 0.4769], ["O", "2i", 0.3807, 0.5133, 0.2387], ["O", "2i", 0.452, 0.8608, 0.3062], ["O", "2i", 0.485, 0.1721, 0.2305]], "relaxed_in": "r²SCAN", "starting_structure": "a calculated one from the Materials Project"}, "values": {"highest_mode_slope_cm-1_per_GPa": -0.8, "highest_mode_gruneisen_parameter": -0.01, "least_gruneisen_parameter_of_modes_from_50_cm-1": -0.25, "modes": [{"frequency_cm-1": 68, "symmetry": "Ag", "allowed_in": "Raman", "gruneisen_parameter": 2.6, "slope_cm-1_per_GPa": 7.8, "kinetic_energy_and_motion": "O 71%, P 29%"}, {"frequency_cm-1": 93, "symmetry": "Au", "allowed_in": "infrared", "gruneisen_parameter": 0.3, "slope_cm-1_per_GPa": 1.3, "kinetic_energy_and_motion": "Ir 57%, O 31%"}, {"frequency_cm-1": 101, "symmetry": "Ag", "allowed_in": "Raman", "gruneisen_parameter": 1.6, "slope_cm-1_per_GPa": 7.2, "kinetic_energy_and_motion": "O 85%"}, {"frequency_cm-1": 114, "symmetry": "Ag", "allowed_in": "Raman", "gruneisen_parameter": 0.2, "slope_cm-1_per_GPa": 0.8, "kinetic_energy_and_motion": "O 68%, P 32%"}, {"frequency_cm-1": 116, "symmetry": "Au", "allowed_in": "infrared", "gruneisen_parameter": 0.1, "slope_cm-1_per_GPa": 0.8, "kinetic_energy_and_motion": "Ir 56%, O 37%"}, {"frequency_cm-1": 120, "symmetry": "Au", "allowed_in": "infrared", "gruneisen_parameter": 0.9, "slope_cm-1_per_GPa": 4.7, "kinetic_energy_and_motion": "Ir 62%, O 30%"}, {"frequency_cm-1": 137, "symmetry": "Ag", "allowed_in": "Raman", "gruneisen_parameter": 0.9, "slope_cm-1_per_GPa": 5.8, "kinetic_energy_and_motion": "O 66%, P 34%"}, {"frequency_cm-1": 160, "symmetry": "Ag", "allowed_in": "Raman", "gruneisen_parameter": 0.0, "slope_cm-1_per_GPa": 0.0, "kinetic_energy_and_motion": "O 76%, P 24%"}, {"frequency_cm-1": 163, "symmetry": "Au", "allowed_in": "infrared", "gruneisen_parameter": 1.0, "slope_cm-1_per_GPa": 7.1, "kinetic_energy_and_motion": "O 62%, Ir 32%"}, {"frequency_cm-1": 172, "symmetry": "Au", "allowed_in": "infrared", "gruneisen_parameter": 0.19, "slope_cm-1_per_GPa": 1.4, "kinetic_energy_and_motion": "O 71%, P 16%"}, {"frequency_cm-1": 178, "symmetry": "Au", "allowed_in": "infrared", "gruneisen_parameter": 0.22, "slope_cm-1_per_GPa": 1.7, "kinetic_energy_and_motion": "O 61%, Ir 26%"}, {"frequency_cm-1": 180, "symmetry": "Ag", "allowed_in": "Raman", "gruneisen_parameter": 0.87, "slope_cm-1_per_GPa": 6.9, "kinetic_energy_and_motion": "O 83%, P 17%"}, {"frequency_cm-1": 187, "symmetry": "Au", "allowed_in": "infrared", "gruneisen_parameter": 0.37, "slope_cm-1_per_GPa": 3.1, "kinetic_energy_and_motion": "O 64%, Ir 20%, P 16%"}, {"frequency_cm-1": 203, "symmetry": "Au", "allowed_in": "infrared", "gruneisen_parameter": 0.19, "slope_cm-1_per_GPa": 1.7, "kinetic_energy_and_motion": "O 66%, P 19%, Ir 16%"}, {"frequency_cm-1": 218, "symmetry": "Ag", "allowed_in": "Raman", "gruneisen_parameter": -0.18, "slope_cm-1_per_GPa": -1.7, "kinetic_energy_and_motion": "O 83%, P 17%"}, {"frequency_cm-1": 233, "symmetry": "Au", "allowed_in": "infrared", "gruneisen_parameter": 0.3, "slope_cm-1_per_GPa": 3.0, "kinetic_energy_and_motion": "O 58%, Ir 34%"}, {"frequency_cm-1": 253, "symmetry": "Au", "allowed_in": "infrared", "gruneisen_parameter": 0.12, "slope_cm-1_per_GPa": 1.4, "kinetic_energy_and_motion": "O 77%, Ir 16%"}, {"frequency_cm-1": 261, "symmetry": "Ag", "allowed_in": "Raman", "gruneisen_parameter": 0.55, "slope_cm-1_per_GPa": 6.3, "kinetic_energy_and_motion": "O 79%, P 21%"}, {"frequency_cm-1": 269, "symmetry": "Au", "allowed_in": "infrared", "gruneisen_parameter": 0.26, "slope_cm-1_per_GPa": 3.1, "kinetic_energy_and_motion": "O 73%, Ir 17%"}, {"frequency_cm-1": 271, "symmetry": "Ag", "allowed_in": "Raman", "gruneisen_parameter": 0.4, "slope_cm-1_per_GPa": 4.7, "kinetic_energy_and_motion": "O 96%"}, {"frequency_cm-1": 288, "symmetry": "Ag", "allowed_in": "Raman", "gruneisen_parameter": 0.24, "slope_cm-1_per_GPa": 3.0, "kinetic_energy_and_motion": "O 86%"}, {"frequency_cm-1": 299, "symmetry": "Au", "allowed_in": "infrared", "gruneisen_parameter": 0.43, "slope_cm-1_per_GPa": 5.6, "kinetic_energy_and_motion": "O 62%, Ir 25%"}, {"frequency_cm-1": 307, "symmetry": "Ag", "allowed_in": "Raman", "gruneisen_parameter": 0.54, "slope_cm-1_per_GPa": 7.3, "kinetic_energy_and_motion": "O 68%, P 32%"}, {"frequency_cm-1": 322, "symmetry": "Au", "allowed_in": "infrared", "gruneisen_parameter": 0.24, "slope_cm-1_per_GPa": 3.5, "kinetic_energy_and_motion": "O 54%, P 28%, Ir 18%"}, {"frequency_cm-1": 333, "symmetry": "Ag", "allowed_in": "Raman", "gruneisen_parameter": 0.2, "slope_cm-1_per_GPa": 2.9, "kinetic_energy_and_motion": "O 83%, P 17%"}, {"frequency_cm-1": 344, "symmetry": "Au", "allowed_in": "infrared", "gruneisen_parameter": 0.53, "slope_cm-1_per_GPa": 8.0, "kinetic_energy_and_motion": "O 75%, P 17%"}, {"frequency_cm-1": 351, "symmetry": "Au", "allowed_in": "infrared", "gruneisen_parameter": 0.19, "slope_cm-1_per_GPa": 2.9, "kinetic_energy_and_motion": "O 79%"}, {"frequency_cm-1": 366, "symmetry": "Ag", "allowed_in": "Raman", "gruneisen_parameter": 0.4, "slope_cm-1_per_GPa": 6.4, "kinetic_energy_and_motion": "O 92%"}, {"frequency_cm-1": 371, "symmetry": "Ag", "allowed_in": "Raman", "gruneisen_parameter": 0.33, "slope_cm-1_per_GPa": 5.4, "kinetic_energy_and_motion": "O 86%"}, {"frequency_cm-1": 378, "symmetry": "Au", "allowed_in": "infrared", "gruneisen_parameter": 0.39, "slope_cm-1_per_GPa": 6.5, "kinetic_energy_and_motion": "O 90%"}, {"frequency_cm-1": 391, "symmetry": "Au", "allowed_in": "infrared", "gruneisen_parameter": 0.16, "slope_cm-1_per_GPa": 2.8, "kinetic_energy_and_motion": "O 67%, P 26%"}, {"frequency_cm-1": 394, "symmetry": "Ag", "allowed_in": "Raman", "gruneisen_parameter": 0.55, "slope_cm-1_per_GPa": 9.5, "kinetic_energy_and_motion": "O 86%"}, {"frequency_cm-1": 404, "symmetry": "Au", "allowed_in": "infrared", "gruneisen_parameter": 0.49, "slope_cm-1_per_GPa": 8.7, "kinetic_energy_and_motion": "O 74%, P 19%"}, {"frequency_cm-1": 430, "symmetry": "Ag", "allowed_in": "Raman", "gruneisen_parameter": 0.68, "slope_cm-1_per_GPa": 12.9, "kinetic_energy_and_motion": "O 90%"}, {"frequency_cm-1": 445, "symmetry": "Au", "allowed_in": "infrared", "gruneisen_parameter": 0.6, "slope_cm-1_per_GPa": 11.8, "kinetic_energy_and_motion": "O 81%"}, {"frequency_cm-1": 460, "symmetry": "Ag", "allowed_in": "Raman", "gruneisen_parameter": 0.25, "slope_cm-1_per_GPa": 5.2, "kinetic_energy_and_motion": "O 63%, P 37%"}, {"frequency_cm-1": 461, "symmetry": "Au", "allowed_in": "infrared", "gruneisen_parameter": 0.2, "slope_cm-1_per_GPa": 4.1, "kinetic_energy_and_motion": "O 61%, P 36%"}, {"frequency_cm-1": 496, "symmetry": "Au", "allowed_in": "infrared", "gruneisen_parameter": 0.3, "slope_cm-1_per_GPa": 6.6, "kinetic_energy_and_motion": "O 67%, P 28%"}, {"frequency_cm-1": 497, "symmetry": "Ag", "allowed_in": "Raman", "gruneisen_parameter": 0.3, "slope_cm-1_per_GPa": 6.6, "kinetic_energy_and_motion": "O 66%, P 34%"}, {"frequency_cm-1": 517, "symmetry": "Ag", "allowed_in": "Raman", "gruneisen_parameter": 0.03, "slope_cm-1_per_GPa": 0.7, "kinetic_energy_and_motion": "O 79%, P 21%"}, {"frequency_cm-1": 528, "symmetry": "Au", "allowed_in": "infrared", "gruneisen_parameter": -0.04, "slope_cm-1_per_GPa": -0.8, "kinetic_energy_and_motion": "O 88%"}, {"frequency_cm-1": 540, "symmetry": "Ag", "allowed_in": "Raman", "gruneisen_parameter": 0.13, "slope_cm-1_per_GPa": 3.0, "kinetic_energy_and_motion": "O 85%"}, {"frequency_cm-1": 544, "symmetry": "Au", "allowed_in": "infrared", "gruneisen_parameter": 0.21, "slope_cm-1_per_GPa": 5.0, "kinetic_energy_and_motion": "O 87%"}, {"frequency_cm-1": 553, "symmetry": "Ag", "allowed_in": "Raman", "gruneisen_parameter": 0.25, "slope_cm-1_per_GPa": 6.1, "kinetic_energy_and_motion": "O 87%"}, {"frequency_cm-1": 560, "symmetry": "Au", "allowed_in": "infrared", "gruneisen_parameter": 0.11, "slope_cm-1_per_GPa": 2.7, "kinetic_energy_and_motion": "O 74%, P 21%"}, {"frequency_cm-1": 563, "symmetry": "Ag", "allowed_in": "Raman", "gruneisen_parameter": 0.25, "slope_cm-1_per_GPa": 6.1, "kinetic_energy_and_motion": "O 73%, P 27%"}, {"frequency_cm-1": 580, "symmetry": "Au", "allowed_in": "infrared", "gruneisen_parameter": 0.14, "slope_cm-1_per_GPa": 3.6, "kinetic_energy_and_motion": "O 70%, P 25%"}, {"frequency_cm-1": 587, "symmetry": "Au", "allowed_in": "infrared", "gruneisen_parameter": 0.1, "slope_cm-1_per_GPa": 2.5, "kinetic_energy_and_motion": "O 78%, P 20%"}, {"frequency_cm-1": 601, "symmetry": "Ag", "allowed_in": "Raman", "gruneisen_parameter": 0.07, "slope_cm-1_per_GPa": 1.9, "kinetic_energy_and_motion": "O 77%, P 23%"}, {"frequency_cm-1": 615, "symmetry": "Ag", "allowed_in": "Raman", "gruneisen_parameter": 0.27, "slope_cm-1_per_GPa": 7.3, "kinetic_energy_and_motion": "O 81%, P 19%"}, {"frequency_cm-1": 624, "symmetry": "Au", "allowed_in": "infrared", "gruneisen_parameter": 0.26, "slope_cm-1_per_GPa": 7.2, "kinetic_energy_and_motion": "O 81%, P 16%"}, {"frequency_cm-1": 688, "symmetry": "Au", "allowed_in": "infrared", "gruneisen_parameter": 0.35, "slope_cm-1_per_GPa": 10.7, "kinetic_energy_and_motion": "O 60%, P 40%"}, {"frequency_cm-1": 689, "symmetry": "Ag", "allowed_in": "Raman", "gruneisen_parameter": 0.3, "slope_cm-1_per_GPa": 9.2, "kinetic_energy_and_motion": "O 59%, P 41%"}, {"frequency_cm-1": 752, "symmetry": "Au", "allowed_in": "infrared", "gruneisen_parameter": 0.36, "slope_cm-1_per_GPa": 12.0, "kinetic_energy_and_motion": "P 64%, O 36%"}, {"frequency_cm-1": 756, "symmetry": "Ag", "allowed_in": "Raman", "gruneisen_parameter": 0.43, "slope_cm-1_per_GPa": 14.2, "kinetic_energy_and_motion": "P 66%, O 34%"}, {"frequency_cm-1": 776, "symmetry": "Au", "allowed_in": "infrared", "gruneisen_parameter": 0.25, "slope_cm-1_per_GPa": 8.4, "kinetic_energy_and_motion": "P 60%, O 40%"}, {"frequency_cm-1": 786, "symmetry": "Ag", "allowed_in": "Raman", "gruneisen_parameter": 0.27, "slope_cm-1_per_GPa": 9.5, "kinetic_energy_and_motion": "P 58%, O 42%"}, {"frequency_cm-1": 920, "symmetry": "Ag", "allowed_in": "Raman", "gruneisen_parameter": 0.1, "slope_cm-1_per_GPa": 4.1, "kinetic_energy_and_motion": "O 84%, P 16%; stretches P–O"}, {"frequency_cm-1": 920, "symmetry": "Au", "allowed_in": "infrared", "gruneisen_parameter": 0.1, "slope_cm-1_per_GPa": 4.1, "kinetic_energy_and_motion": "O 85%, P 15%; stretches P–O"}, {"frequency_cm-1": 1028, "symmetry": "Au", "allowed_in": "infrared", "gruneisen_parameter": 0.12, "slope_cm-1_per_GPa": 5.4, "kinetic_energy_and_motion": "O 73%, P 27%; stretches P–O"}, {"frequency_cm-1": 1040, "symmetry": "Au", "allowed_in": "infrared", "gruneisen_parameter": 0.02, "slope_cm-1_per_GPa": 1.0, "kinetic_energy_and_motion": "O 71%, P 29%; stretches P–O"}, {"frequency_cm-1": 1050, "symmetry": "Ag", "allowed_in": "Raman", "gruneisen_parameter": 0.1, "slope_cm-1_per_GPa": 4.8, "kinetic_energy_and_motion": "O 80%, P 20%; stretches P–O"}, {"frequency_cm-1": 1082, "symmetry": "Au", "allowed_in": "infrared", "gruneisen_parameter": -0.01, "slope_cm-1_per_GPa": -0.6, "kinetic_energy_and_motion": "O 89%; stretches P–O"}, {"frequency_cm-1": 1089, "symmetry": "Au", "allowed_in": "infrared", "gruneisen_parameter": -0.19, "slope_cm-1_per_GPa": -9.2, "kinetic_energy_and_motion": "O 90%; stretches P–O"}, {"frequency_cm-1": 1091, "symmetry": "Ag", "allowed_in": "Raman", "gruneisen_parameter": -0.25, "slope_cm-1_per_GPa": -12.0, "kinetic_energy_and_motion": "O 90%; stretches P–O"}, {"frequency_cm-1": 1097, "symmetry": "Ag", "allowed_in": "Raman", "gruneisen_parameter": 0.01, "slope_cm-1_per_GPa": 0.3, "kinetic_energy_and_motion": "O 83%, P 17%; stretches P–O"}, {"frequency_cm-1": 1123, "symmetry": "Ag", "allowed_in": "Raman", "gruneisen_parameter": 0.02, "slope_cm-1_per_GPa": 0.8, "kinetic_energy_and_motion": "O 69%, P 31%; stretches P–O"}, {"frequency_cm-1": 1141, "symmetry": "Au", "allowed_in": "infrared", "gruneisen_parameter": 0.03, "slope_cm-1_per_GPa": 1.4, "kinetic_energy_and_motion": "O 70%, P 30%; stretches P–O"}, {"frequency_cm-1": 1159, "symmetry": "Ag", "allowed_in": "Raman", "gruneisen_parameter": 0.03, "slope_cm-1_per_GPa": 1.4, "kinetic_energy_and_motion": "O 72%, P 28%; stretches P–O"}, {"frequency_cm-1": 1165, "symmetry": "Au", "allowed_in": "infrared", "gruneisen_parameter": 0.05, "slope_cm-1_per_GPa": 2.8, "kinetic_energy_and_motion": "O 57%, P 43%; stretches P–O"}, {"frequency_cm-1": 1171, "symmetry": "Au", "allowed_in": "infrared", "gruneisen_parameter": 0.05, "slope_cm-1_per_GPa": 2.7, "kinetic_energy_and_motion": "O 57%, P 43%; stretches P–O"}, {"frequency_cm-1": 1185, "symmetry": "Au", "allowed_in": "infrared", "gruneisen_parameter": 0.0, "slope_cm-1_per_GPa": 0.2, "kinetic_energy_and_motion": "O 56%, P 44%; stretches P–O"}, {"frequency_cm-1": 1214, "symmetry": "Ag", "allowed_in": "Raman", "gruneisen_parameter": 0.04, "slope_cm-1_per_GPa": 2.3, "kinetic_energy_and_motion": "O 59%, P 41%; stretches P–O"}, {"frequency_cm-1": 1218, "symmetry": "Ag", "allowed_in": "Raman", "gruneisen_parameter": 0.06, "slope_cm-1_per_GPa": 3.0, "kinetic_energy_and_motion": "O 59%, P 41%; stretches P–O"}, {"frequency_cm-1": 1284, "symmetry": "Ag", "allowed_in": "Raman", "gruneisen_parameter": -0.01, "slope_cm-1_per_GPa": -0.8, "kinetic_energy_and_motion": "O 57%, P 43%; stretches P–O"}], "bulk_modulus_GPa": 23, "percent_change_of_axes_for_1_percent_of_volume": {"a": 0.19, "b": 0.47, "c": 0.31}}, "ground_state": {"method": "r²SCAN", "program": "dft", "energy_above_hull_meV_per_atom": 0, "magnetic_order": "none"}, "notes_on_the_results": {"notes": ["A separate calculation of its harmonic spectrum, by frozen waves, found no imaginary mode at its own wavevectors."]}, "run_times": {"this_property": ["r²SCAN relaxation in a fixed cell, 9 runs (26 atoms, 120 k-points): from 27 s (4 steps) to 57 s (6 steps) on 16 vCPUs (AMD EPYC), summing to 6.5 min.", "r²SCAN DFPT Γ-point phonons with their ground state, 3 runs (26 atoms, 48 k-points): 1.8 to 3.7 min each on 16 vCPUs (Intel Xeon), summing to 8.2 min.", "Together these used 3.9 vCPU-hours."]}}